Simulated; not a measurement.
{"formula": "Ca5(BO3)3F", "space_group": "Cm", "property": "relaxed structure and ground state", "method": {"name": "r²SCAN", "program": "ABINIT 10.8.3", "in_general": "The crystal is relaxed with density functional theory in ABINIT, a plane-wave PAW code, using r²SCAN, a meta-GGA functional, with spin. DFT starts from a learned potential's guess (PET-MAD or PET-OMat) where that lies near the starting structure, and from the starting structure too where the guess goes far. A few collinear magnetic orders are tried wherever a moment survives, and the relaxation keeps the starting symmetry unless such an order lowers it. All this is at 0 K, for perfectly ordered crystals, without zero-point energy, spin–orbit coupling, a Hubbard U or long-range dispersion forces. ABINIT's PAW files are the JTH set, which was made with PBE.", "caveats": ["With this program's PAW files, the formation energies of some oxides, nitrides and fluorides lay 0.04 to 0.07 eV per atom from another program's in tests."]}, "structure": {"cell": {"a": 8.124, "b": 16.043, "c": 3.532, "beta": 100.75}, "sites": [["Ca", "2a", 0, 0, 0], ["Ca", "4b", 0.112, 0.3823, 0.2931], ["Ca", "4b", 0.2352, 0.1782, 0.6355], ["B", "2a", 0.3541, 0, 0.6755], ["B", "4b", 0.4194, 0.304, 0.0491], ["O", "2a", 0.1821, 0, 0.5868], ["O", "4b", 0.0571, 0.1453, 0.0599], ["O", "4b", 0.264, 0.3273, 0.8472], ["O", "4b", 0.4319, 0.2281, 0.2359], ["O", "4b", 0.4413, 0.0743, 0.7209], ["F", "2a", 0.7952, 0, 0.3928]], "relaxed_in": "r²SCAN", "starting_structure": "a measured one from the Crystallography Open Database", "before_relaxation": {"space_group": "Cm", "cell": {"a": 8.129, "b": 16.051, "c": 3.539, "beta": 100.94}, "sites": [["Ca", "2a", 0, 0, 0], ["Ca", "4b", 0.1125, 0.3825, 0.2958], ["Ca", "4b", 0.2343, 0.1782, 0.6337], ["B", "2a", 0.3556, 0, 0.674], ["B", "4b", 0.42, 0.3043, 0.047], ["O", "2a", 0.1826, 0, 0.581], ["O", "4b", 0.0566, 0.1439, 0.055], ["O", "4b", 0.263, 0.3278, 0.843], ["O", "4b", 0.4359, 0.2293, 0.235], ["O", "4b", 0.444, 0.0737, 0.722], ["F", "2a", 0.7952, 0, 0.388]]}}, "values": {"volume_Å3_per_atom": 12.56, "density_g_per_cm3": 2.91, "formation_energy_eV_per_atom": -3.227, "band_gap_eV": 4.91, "least_direct_gap_eV": 4.91, "magnetic_order": "none"}, "measured": ["Measured at an unlisted temperature: a = 8.129 Å, b = 16.051 Å, c = 3.539 Å and β = 100.94° (Acta Crystallographica C 45, 1861, 1989; COD 2018872). The relaxed volume is 0.2% smaller. In the measured cell, the relaxed fractional coordinates put every atom within 0.04 Å of its measured place."], "notes_on_the_results": {"notes": ["Relaxed Ca₅(BO₃)₃F: space group Cm, 18 atoms in the primitive cell, 12.56 Å³ per atom, 2.91 g/cm³", "Neighbours: Ca1 has 4 O (1 at 2.26, 1 at 2.31 and 2 at 2.38 Å) and 2 F at 2.36 and 2.46 Å [CaO₄F₂ octahedron, angles 81 to 101°]. Ca2 has 5 O at 2.28 to 2.35 Å and 1 F at 2.39 Å [CaO₅F octahedron, angles 80 to 99°]. Ca3 has 8 O (6 at 2.33 to 2.53 and 2 at 2.89 to 3.00 Å). B1 and B2 have 3 O at 1.37 to 1.38 Å. O1 has 1 B at 1.37 Å and 4 Ca (1 at 2.26, 1 at 2.31 and 2 at 2.89 Å). O2, O3 and O5 have 1 B at 1.38 Å and 3 Ca at 2.29 to 2.50 Å. O4 has 1 B at 1.38 Å and 4 Ca (3 at 2.28 to 2.53 and 1 at 3.00 Å). F has 4 Ca (1 at 2.36, 2 at 2.39 and 1 at 2.46 Å). The shortest Ca–B distance is 2.76 Å and Ca–Ca 3.53 Å.", "Formation energy: −3.227 eV per atom, from fcc Ca (space group Fm-3m), α-rhombohedral B (space group R-3m), O₂ molecules and F₂ molecules.", "Magnetism: no moments survive from a start with parallel spins.", "Band gap (r²SCAN): 4.91 eV, direct, at Γ."]}, "run_times": {"this_calculation": ["ABINIT, r²SCAN single point, 2 runs (18 atoms): 5.5 min (20 k-points, spin-polarised, light settings) and 8.0 min (84 k-points) on 16 vCPUs (AMD EPYC).", "The learned potential PET-OMat, finite-difference Hessian to precondition DFT's relaxation (18 atoms): 14 s on 4 vCPUs (AMD EPYC).", "ABINIT, r²SCAN relaxation (18 atoms, 20 k-points, 2 steps): 7.3 min on 16 vCPUs (AMD EPYC).", "ABINIT, r²SCAN single point with band energies (18 atoms, 48 k-points, bands at 109 k-points): 9.3 min on 16 vCPUs (AMD EPYC).", "Together these used 8.0 vCPU-hours."]}}